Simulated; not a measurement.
{"formula": "C20H12CuN2O4", "space_group": "C2/c", "property": "magnetic ground state among collinear orders", "method": {"name": "r²SCAN+rVV10", "program": "dft", "known_error": "On insulators without a U in our tests, it told rightly whether a magnet has a net moment or is an antiferromagnet in 124 of 135, missed measured ordered moments by 0.4 μB on average, and gave an order to 9 of 22 that really have none. Its competing phases and elements may have used any of our builds. Put on one zero, their energies agreed within 0.13 meV per atom in nine of ten, but about one magnetic run in fifty ended in another state."}, "notes": ["The moments are spins alone, and a site's is that within a sphere whose radius is about 0.4 of its atom's shortest bond.", "A label such as O1 counts that element's sites, in the structure's order.", "r²SCAN binds monovalent Cu in oxides too weakly against divalent Cu and the metal, by about 0.1 eV for each Cu atom in our test against measurement. So it makes Cu₂O unstable against CuO and Cu, though the real one is stable.", "Without a U, the gap in r²SCAN+rVV10 of a compound with moments on an open d shell can be several times too narrow."], "caution": "Some of these results are doubtful; see the notes after them.", "structure": {"cell": {"a": 13.092, "b": 11.524, "c": 12.188, "beta": 111.05}, "sites": [["N", "8f", 0.0955, 0.2374, 0.2201], ["H", "8f", 0.0136, 0.3376, 0.6622], ["H", "8f", 0.0208, 0.3564, 0.4651], ["H", "8f", 0.1076, 0.1879, 0.7978], ["H", "8f", 0.157, 0.1935, 0.3954], ["H", "8f", 0.2249, 0.0646, 0.9586], ["H", "8f", 0.206, 0.4442, 0.6253], ["Cu", "4e", 0, 0.3568, 0.25], ["C", "8f", 0.0321, 0.2921, 0.0175], ["C", "8f", 0.0359, 0.2802, 0.907], ["C", "8f", 0.0991, 0.2222, 0.1105], ["C", "8f", 0.1049, 0.1967, 0.8853], ["C", "8f", 0.1621, 0.1775, 0.3098], ["C", "8f", 0.1706, 0.1274, 0.9741], ["C", "8f", 0.1707, 0.1386, 0.0896], ["C", "8f", 0.175, 0.4892, 0.3203], ["C", "8f", 0.2382, 0.0985, 0.2975], ["C", "8f", 0.2423, 0.0766, 0.188], ["O", "8f", 0.0928, 0.4774, 0.2242], ["O", "8f", 0.1881, 0.4336, 0.4114]], "relaxed_in": "r²SCAN+rVV10", "starting_structure": "a measured one from the Crystallography Open Database"}, "values": {"magnetic_order": "ferromagnetic", "kind_of_order_is_decided_in_this_method": false, "net_moment_μB_per_formula_unit": 1.0, "magnetisation_T": 0.027, "site_moments_μB": {"N": 0.06, "Cu": 0.64, "O1": 0.07}, "list_of_orders": [{"order": "spins opposed in all of the Cu–Cu pairs at 6.93 Å and all at 7.58 Å", "energy_meV_per_magnetic_atom": 0.0}, {"order": "parallel spins", "energy_meV_per_magnetic_atom": 0}, {"order": "spins opposed in half of the Cu–Cu pairs at 6.93 Å and all at 7.58 Å", "energy_meV_per_magnetic_atom": 0.1}, {"order": "spins opposed in none of the Cu–Cu pairs at 6.93 Å and half at 7.58 Å", "energy_meV_per_magnetic_atom": 0.1}]}, "ground_state": {"method": "r²SCAN+rVV10", "program": "dft", "energy_above_hull_meV_per_atom": 228}, "notes_on_the_results": {"notes": ["By their coarse meshes of k-points, the list's energies can be several meV off.", "The lowest orders that were compared lie within 1 meV per magnetic atom of each other, so in this method the crystal would order only below about 10 K, if at all, unless other pairs of spins couple more strongly.", "The crystal's relaxation moved far from the starting structure.", "Its cell's c ends 8% shorter than in the measured structure from which it began. The calculation leaves out thermal and zero-point expansion.", "The magnetic order is undecided, since the lowest states are too close to rank with confidence. One of them has opposed spins and no net moment, and the values are for another.", "This is the lowest state found from 15 collinear starts. The list's distances and energies, per Cu, are from rougher runs with fewer k-points, on the structure relaxed from parallel spins. With the full k-points, and relaxed only where that promised a gain, the best other state lies within 0.1 meV per Cu of it. In the rougher runs, an opposed order at +0.1 meV per Cu has a gap in r²SCAN+rVV10 that is 0.07 eV wider than parallel spins'. The list leaves out further states, from +0.1 up."]}}